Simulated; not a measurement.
{"formula": "LaAu4Zn6", "space_group": "P-6m2", "property": "optical response and colour of a metal", "method": {"name": "r²SCAN", "program": "dft", "known_error": "In our tests on 21 metals, its reflectance near 633 nm missed the measured one by 4 percentage points in the median, but by 19 to 28 in copper, TiN and AuAl₂, and in an earlier test by 38 in VN."}, "notes": ["The spectrum is that of independent particles, without local fields or spin–orbit coupling. The free electrons' damping isn't calculated, but taken as 0.1 eV. The transitions between bands are smeared by 0.1 eV, and their lifetimes, which would smooth peaks and dips, are left out.", "A reflectance is a flat surface's at normal incidence, and the colour is that of its mirror reflection in daylight. They and ε are means over polarisations. The film is free-standing and has that mean ε, and the sunlight is AM1.5G. The sphere is far smaller than the wavelength, and a value for a range is a mean over photon energy.", "r²SCAN puts the filled d bands of Au too high, so any transitions from them begin too low, in a true metal by some tenths of an eV. r²SCAN misplaces the f levels of La, so the transitions from or to them are unreliable.", "The lowest plasmon is taken as the first energy at which ε₁ rises through zero with an ε₂ under 2, or under 5 if that zero is sharp. The strongest peak of energy loss can lie far higher. Over 8 eV ε₁ often grazes zero, so the plasmon can be many eV wide, and another zero could have counted. Its energy hasn't been tested against measurement."], "structure": {"cell": {"a": 7.326, "c": 4.256}, "sites": [["La", "1a", 0, 0, 0], ["Au", "1c", "1/3", "2/3", 0], ["Au", "3k", 0.8021, 0.1979, 0.5], ["Zn", "3j", 0.5391, 0.4609, 0], ["Zn", "3k", 0.208, 0.792, 0.5]], "relaxed_in": "r²SCAN", "starting_structure": "a calculated one from the Alexandria database"}, "values": {"unscreened_plasma_energy_of_free_electrons_eV": 5.31, "least_unscreened_plasma_energy_over_polarisations_eV": 4.43, "polarisation_of_plasmon_and_onset": "along c", "lowest_plasmon_eV": 11.53, "interband_onset_eV": null, "reflectance_percent": {"450 nm": 61, "550 nm": 71, "633 nm": 77, "650 nm": 77}, "permittivity_at_633_nm": {"ε1": -18, "ε2": 15}, "interband_ε2": {"0.5 eV": 104, "0.75 eV": 63, "1 eV": 45, "1.25 eV": 40, "1.5 eV": 27, "2 eV": 14, "3 eV": 8.1, "5 eV": 6.1}, "plasmonic_quality_−ε1/ε2_at_633_nm": 1.2, "colour_CIELAB": {"L*": 87, "a*": 1, "b*": 9, "C*": 9}, "sunlight_absorbed_by_an_opaque_piece_percent": 27, "daylight_through_a_10_nm_film_percent": 29, "width_of_hyperbolic_range_eV": 0.0, "absorption_of_a_small_sphere_in_water_um2_per_um3": {"400 to 700 nm": 21, "700 to 1350 nm": 3.0}, "mean_interband_ε2_from_800_to_2500_nm": 51}, "ground_state": {"method": "r²SCAN", "program": "dft", "energy_above_hull_meV_per_atom": 10, "magnetic_order": "none"}, "notes_on_the_results": {"notes": ["The free electrons' plasma energy is 5.31 eV (4.4 across c and 6.7 along c). The plasmon is given for light polarised along c, where the crystal conducts best. That polarisation's ε₁ first rises through zero at 3.50 eV, but with an ε₂ of 5.5 that is too damped to count as a plasmon. The lowest zero that is sharp, or has little loss, is the plasmon at 11.53 eV.", "For light polarised along c, the ε₂ of the transitions between bands is already over 1 at 0.3 eV, the lowest energy that is looked at, so no onset is given. A clear window, in which it stays under 1 just above the plasmon, is looked for only where the plasmon lies under 5 eV.", "At 633 nm, by axis, ε is −17 + 18i across c and −20 + 9.2i along c. Depending on the polarisation, it reflects 73% across c and 84% along c, a contrast of 10 points by the unrounded values.", "Between 0.5 and 5 eV, a small sphere of it in water absorbs with its most prominent peak at 3.30 eV, where its cross-section for each volume is 48 μm² per μm³ and ε is −2.4 + 5.3i for the polarisation that absorbs most. By 5 eV that cross-section has risen further, to 87. The sphere's plasmon needs ε₁ near −3.5 and a small ε₂.", "From 3.50 eV to 3.72 eV, ε₁ is negative for one polarisation and positive for another. But to count as hyperbolic it has to be larger in size than ε₂ in both, and no such range is 0.05 eV wide. Within that stretch it comes nearest at 3.60 eV, where ε is −3.8 + 10i across c and 1.7 + 7.2i along c."]}, "run_times": {"this_property": ["r²SCAN single point with independent-particle optics (11 atoms, 360 k-points, 154 bands, k·p interpolation between the k-points): 2.4 min on 4 vCPUs (AMD EPYC)."]}}